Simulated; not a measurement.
{"formula": "NaMn5Br12", "space_group": "C2/m", "property": "orbital make-up of the electronic states", "method": {"name": "r²SCAN+U+rVV10 (U = 1.7 eV on Mn), with Löwdin's projections of the states", "program": "our DFT code", "known_error": "In our tests on eleven compounds of Cr to Ni, VASP's U, which acts on other orbitals than our DFT code's, gave the d states 1 to 9 points more of the valence edge, in one made the lowest empty state another band's, and moved the d states' centre up by up to 0.4 eV and the anion's p down by up to 0.6 in the five where those were compared, while another choice of orbitals often changes a share by 10 to 60% of itself."}, "notes": ["Our DFT code projects the states on free atoms' orbitals, made orthogonal by Löwdin's method, and our own script averages over energy, so counts and shares are approximate.", "A shell's centre is the mean energy of the middle 80% of its filled states, over all its element's atoms, and its marks are the means around their 10% and 90% points. Its count includes its share of the bonds, so a formally empty shell has one too.", "Energies are from the valence-band top, and states are counted down to −12 eV, or −17 for Br 4p. A shell may have gaps between its marks, so its centre is a mean and needn't be a level. Weight in a distant band can pull a mark far out, and the centre too.", "The U lowers the filled states of the shell that it acts on and raises the empty ones, so these figures depend on its size.", "The shares of the highest filled and the lowest empty state are means over any states that are degenerate with them. Those within 0.3 eV can differ, since a flatter band nearby can outweigh that state.", "The rest of the states lies in shells that aren't named, such as most elements' outer s, or in no orbital, as between the atoms. Most metals' empty p shells aren't projected on, so their neighbours' counts and shares take in part of that weight.", "These states are calculated without spin–orbit coupling, which would split Br 4p.", "The remaining notes are on the crystal's structure and ground state.", "In our tests on five chlorides and bromides, the gap in r²SCAN with a U was up to 1.5 eV too narrow.", "r²SCAN+U+rVV10 can choose the wrong magnetic order, or give one to a crystal that really has none."], "caution": "The crystal's structure or ground state is in some doubt; see the notes after the results.", "values": {"filled_shells": {"Mn 3d": {"electrons_per_atom": 5.2, "centre_eV": -3.41, "lower_mark_eV": -4.3, "upper_mark_eV": -1.3}, "Br 4p": {"electrons_per_atom": 5.5, "centre_eV": -2.16, "lower_mark_eV": -4.0, "upper_mark_eV": -0.6}}, "shares_within_0.3_eV_of_the_valence_band_top_percent": {"Br 4p": 78, "Mn 3d": 21, "the rest": 1}, "shares_within_0.3_eV_of_the_conduction_band_bottom_percent": {"Br 4p": 75, "Mn 3d": 24, "the rest": 1}, "shares_of_the_highest_filled_state_percent": {"Br 4p": 76, "Mn 3d": 23, "the rest": 1}, "shares_of_the_lowest_empty_state_percent": {"Br 4p": 74, "Mn 3d": 25, "the rest": 1}}, "structure": {"cell": {"a": 6.677, "b": 11.695, "c": 12.656, "beta": 80.54}, "sites": [["Na", "2a", 0, 0, 0], ["Mn", "2d", 0, 0.5, 0.5], ["Mn", "4g", 0, 0.3353, 0], ["Mn", "4h", 0, 0.1662, 0.5], ["Br", "4i", 0.1283, 0, 0.6221], ["Br", "4i", 0.3196, 0, 0.1243], ["Br", "8j", 0.1292, 0.3334, 0.6204], ["Br", "8j", 0.2262, 0.18, 0.8781]], "relaxed_in": "r²SCAN+U+rVV10 (U = 1.7 eV on Mn)", "starting_structure": "a calculated one from the Alexandria database"}, "ground_state": {"method": "r²SCAN+U+rVV10", "program": "our DFT code", "energy_above_hull_meV_per_atom": 23, "magnetic_order": "antiferromagnetic", "kind_of_order_is_decided_in_this_method": false}, "notes_on_the_results": {"notes": ["The remaining notes are on the crystal's structure and ground state.", "The magnetic order is undecided, since the lowest states are too close to rank with confidence.", "The gap depends on the order: in r²SCAN+U+rVV10 and on the same k-points, another state, with a net moment of 24.0 μB per formula unit, has no gap.", "In its magnetic order, a distortion strains the crystal by up to 1.2% and shifts atoms by up to 0.06 Å, which is averaged out in the structure that is given.", "The electrons with a U may settle in several states, and this is the lowest that a search found in this cell."]}, "run_times": {"this_property": ["Our DFT code, r²SCAN+U+rVV10 single point with density of states (36 atoms, 45 k-points, 225-point k-mesh for the density of states, spin-polarised): 7.3 min on 16 vCPUs (AMD EPYC)."]}}